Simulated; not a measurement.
{"formula": "Lu6WO12", "space_group": "R-3", "property": "self-trapping of a carrier as a small polaron", "of": {"carrier": "hole"}, "method": {"name": "r²SCAN supercell at one k-point, searched from several distortions in PBEsol, with the carrier's self-interaction avoided by taking its energy from an orbital of the distorted, neutral cell and its forces from a run with a twentieth of it, and corrected for the cell's size", "program": "VASP 6.6.1, with our DFT code for the permittivities, and pydefect 0.10.1 for the correction", "known_error": "In 34 cases in oxides and halides, of which only three were free holes, it agreed with measurement on whether a carrier traps itself."}, "notes": ["The values leave out spin–orbit coupling.", "The remaining notes are on the crystal's structure and ground state.", "In a wide-gap oxide of Ti, V, Nb, Ta, Mo or W, the gap in r²SCAN is typically 0 to 15% below the measured edge of absorption, by our tests.", "With spin–orbit coupling a gap in r²SCAN is usually too narrow, so it needn't be nearer the real one than the gap without."], "values": {"trapping_energy_eV": null}, "structure": {"cell": {"a": 9.601, "c": 9.118}, "sites": [["Lu", "18f", 0.0395, 0.2535, 0.6422], ["W", "3a", 0, 0, 0], ["O", "18f", 0.0301, 0.2209, 0.3981], ["O", "18f", 0.0338, 0.1836, 0.8852]], "relaxed_in": "r²SCAN", "starting_structure": "a calculated one from the Alexandria database"}, "ground_state": {"method": "r²SCAN", "program": "our DFT code", "energy_above_hull_meV_per_atom": 0, "magnetic_order": "none"}, "notes_on_the_results": {"notes": ["The supercell has 76 atoms, and its images lie 9.6 Å apart. In that cell, at one mean-value k-point, away from Γ, VASP relaxed five starting distortions with PBEsol, and then with r²SCAN the lowest that stayed localised. In r²SCAN, at that k-point, the undistorted cell's highest filled orbital is 64% on O and 35% on Lu, counting only what lies within spheres about the atoms. The hole's level is the energy of the highest filled orbital of the distorted, neutral cell.", "Self-trapping energy: not settled, since r²SCAN puts Lu's 4f levels so high that they make much of the valence-band top, from which the hole's energy is counted.", "In the lowest state whose relaxation finished in r²SCAN, the hole traps itself and gains 0.49 eV over a free one at the valence-band top, and its level lies 1.29 eV above that edge. These numbers, and the structure below, are only for information and may be wrong.", "The carrier is shared by two O, which close from 2.69 to 2.53 Å and hold 27% of its orbital each.", "These energies already include pydefect's correction for the cell's small size, mostly for the ions' polarisation beyond it. It lowers the hole's energy by 0.34 eV and deepens its level by 0.69 eV, but those parts depend on the supercell. The correction uses a high-frequency permittivity of 4.3 to 4.5 by axis, and a static permittivity of 18 to 27 by axis."]}, "run_times": {"this_property": ["Our DFT code, r²SCAN single point (19 atoms, 54 k-points): 7 s on 4 vCPUs (AMD EPYC 9R45).", "Our DFT code, r²SCAN DFPT Γ-point phonons, permittivity and Born charges with their ground state (19 atoms, 54 k-points, further k-points of its own for the field's response): 4.3 min on 4 vCPUs (Intel Xeon Platinum 8488C).", "pydefect, finite-size charge corrections, 6 runs: 2 to 4 s each on 4 vCPUs, summing to 20 s."]}}